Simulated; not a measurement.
{"formula": "MgGeAs2", "space_group": "I-42d", "property": "Raman spectrum", "method": {"name": "harmonic modes at Γ, from force constants, Born charges and Raman tensors by perturbation theory in r²SCAN, with Placzek's formula for a powder's areas at 532 nm and 300 K, off resonance", "program": "The DFT code, with our own scripts for the modes, their symmetries and their areas", "known_error": "In our tests on 40 insulators, half of 110 measured Raman lines were met within 1.4%, and nine in ten within 7%; the line of largest area was the one that is measured strongest in 8 of 10 crystals (whose spectra we took from memory), and no efficiency was set against a measured one."}, "notes": ["Strongest means of largest area. Widths aren't calculated, and a narrow line may stand taller.", "Stability away from Γ wasn't calculated.", "The remaining notes are on the crystal's structure and ground state.", "The gap in r²SCAN is typically 20 to 30% too narrow, by our tests."], "caution": "Some of these results are doubtful; see the notes after them.", "structure": {"cell": {"a": 5.963, "c": 11.097}, "sites": [["Mg", "4a", 0, 0, 0], ["Ge", "4b", 0, 0, 0.5], ["As", "8d", 0.2753, 0.25, 0.125]], "relaxed_in": "r²SCAN", "starting_structure": "a calculated one from the Materials Project"}, "values": {"lines_allowed_by_symmetry": 13, "strongest_line_cm-1": 110, "strongest_line_percent_of_area": 25, "strongest_line_efficiency_1e-9_per_cm_per_sr": 2200, "total_efficiency_1e-9_per_cm_per_sr": 8600, "lines": [{"frequency_cm-1": 77, "symmetry": "E", "area_percent_of_strongest": 21, "kinetic_energy_and_motion": "As 68%, Mg 17%"}, {"frequency_cm-1": 110, "symmetry": "E", "area_percent_of_strongest": 100, "kinetic_energy_and_motion": "As 60%, Ge 34%"}, {"frequency_cm-1": 119, "symmetry": "B1", "area_percent_of_strongest": 22, "kinetic_energy_and_motion": "As 48%, Ge 28%, Mg 24%"}, {"frequency_cm-1": 190, "symmetry": "A1", "area_percent_of_strongest": 86, "kinetic_energy_and_motion": "As 100%"}, {"frequency_cm-1": 239, "symmetry": "E", "area_percent_of_strongest": 12, "kinetic_energy_and_motion": "Ge 62%, Mg 28%; stretches Ge–As"}, {"frequency_cm-1": 259, "symmetry": "E", "area_percent_of_strongest": 37, "kinetic_energy_and_motion": "Ge 48%, As 46%; stretches Ge–As"}, {"frequency_cm-1": 259, "symmetry": "B2", "area_percent_of_strongest": 27, "kinetic_energy_and_motion": "As 57%, Ge 43%; stretches Ge–As"}, {"frequency_cm-1": 277, "symmetry": "B2", "area_percent_of_strongest": 20, "kinetic_energy_and_motion": "Mg 68%, As 31%"}, {"frequency_cm-1": 289, "symmetry": "B1", "area_percent_of_strongest": 10, "kinetic_energy_and_motion": "Mg 71%, As 29%"}, {"frequency_cm-1": 293, "symmetry": "E", "area_percent_of_strongest": 50, "kinetic_energy_and_motion": "Mg 63%, As 29%"}], "other_lines_cm-1": [107, 247, 285], "optical_modes_by_where_symmetry_allows_them": {"Raman": "A1 + 3B1", "Raman and infrared": "3B2 + 6E", "neither Raman nor infrared": "2A2"}, "mean_electronic_permittivity": 10.03}, "ground_state": {"method": "r²SCAN", "program": "dft", "energy_above_hull_meV_per_atom": 8, "magnetic_order": "none"}, "notes_on_the_results": {"notes": ["Of the 13 lines, 10 are described in full. What is described has about 98% of the area, and takes in the 8 strongest.", "The line at 190 cm⁻¹ is 86% as strong as the strongest, so a small error could make them change places.", "With a least direct gap of only 1.22 eV in r²SCAN, the Raman strengths are rough, and in our test a gap of 1.2 eV gave ZnO the wrong strongest line. They grow fast as a gap narrows, so any error in the gap shows in them, and a laser of 2.33 eV that is near the real gap, or above it, gives other strengths, by resonance.", "Polar modes are given at their transverse frequencies, with only the Raman area that is scattered near those. Their longitudinal and oblique waves scatter at other frequencies, up to 322 cm⁻¹, and are left out of the lines, the total and the shares."]}, "run_times": {"this_property": ["r²SCAN DFPT Γ-point phonons, permittivity and Born charges with their ground state (8 atoms, 147 k-points, 256-point k-mesh for the field's response in a reduced basis): 9.6 min on 16 vCPUs (AMD EPYC).", "r²SCAN DFPT permittivity and Born charges with their ground state (8 atoms, 432 k-points, 1,176-point k-mesh for the field's response in a reduced basis): 21 min on 16 vCPUs (AMD EPYC).", "r²SCAN DFPT Raman tensors and χ⁽²⁾ with their ground state (8 atoms, 4×4×4 k-mesh, 640-point k-mesh for the field's response in a reduced basis): 26 min on 16 vCPUs (AMD EPYC).", "Together these used 15 vCPU-hours."]}}